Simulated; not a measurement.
{"formula": "Cu2CdSnTe2S2", "space_group": "Fmm2", "property": "point defect", "of": {"defect": "S on Te's site"}, "method": {"name": "r²SCAN+rVV10 supercell at one k-point, searched from several starting structures in PBEsol, corrected for its size, and set against HSE06's band edges", "program": "VASP 6.6.1, with our DFT code for the band edges and the permittivity, and pydefect 0.10.1 for the correction", "known_error": "This sort of defect wasn't checked systematically, but donors' levels deeper than 0.1 eV were 0.4 eV from measured ones on average, and anion vacancies' 0.6 eV; formation energies were 0.5 eV off for Schottky and Frenkel pairs, nearly all in halides, and a like calculation of neutral oxygen vacancies was 0.8 eV off; those tests had no host whose gap r²SCAN closes."}, "notes": ["An electron that might trap itself beside it wasn't sought. Only the nearest neighbours are listed, so longer bonds may be left out.", "The remaining notes are on the crystal's structure and ground state.", "r²SCAN+rVV10 puts Cu's and Ag's filled d levels too high, so such a compound's gap is typically 0.6 to 1.1 eV too narrow, and can close."], "caution": "Some of these results are doubtful; see the notes after them.", "values": {"host_band_gap_eV": 0.56, "stable_charges": [0], "transition_levels": [], "formation_energy_with_fermi_level_at_valence_band_top_eV": {"0": -0.02, "-1": 1.02, "-2": 2.1}, "formation_energy_with_fermi_level_in_mid_gap_eV": -0.02, "growth_for_these_energies": {"favours_the_defect": "most", "chemical_potentials_from_elements_at_0_K_eV": {"S": -0.57, "Te": 0.0}, "in_equilibrium_with": ["the phases into which the crystal would decompose, in its place", "solid SnTe from the Materials Project", "solid Cu₃SnS₄ from Alexandria", "solid Cu₅Sn₂Te₇ from the Materials Project"]}}, "structure": {"cell": {"a": 8.31, "b": 8.333, "c": 11.581}, "sites": [["Cu", "8b", 0.25, 0.25, 0], ["Cd", "4a", 0, 0, 0.2059], ["Sn", "4a", 0, 0, 0.7189], ["Te", "8c", 0, 0.247, 0.3694], ["S", "8d", 0.2372, 0, 0.5879]], "relaxed_in": "r²SCAN+rVV10", "starting_structure": "a calculated one from the Open Quantum Materials Database"}, "ground_state": {"method": "r²SCAN+rVV10", "program": "our DFT code", "energy_above_hull_meV_per_atom": 58, "magnetic_order": "none"}, "notes_on_the_results": {"notes": ["Charges from +2 to −2 were calculated, in a supercell of 48 atoms whose images lie 11.0 Å apart. There, at one mean-value k-point, away from Γ, VASP relaxed 16 defect structures with PBEsol, and then, with r²SCAN+rVV10, the best at each charge that the defect held. A relaxation stops, often at its first step in the second functional, once it is predicted to gain under 4 meV more in the first or 8 meV in the second, and that gain is counted. One that runs out of steps may have up to 50 meV left. The size correction (after Kumagai and Oba) uses a static permittivity of 12.0 to 13.9 by axis, from our DFT code's perturbation theory with r²SCAN. That functional gives this crystal a direct gap of only 0.06 eV, so the permittivity is a rough one, from a coarse k-mesh that avoids the points of high symmetry.", "Aligned by the mean electrostatic potential, HSE06's valence-band top lies 0.43 eV below r²SCAN+rVV10's, and its conduction-band bottom 0.09 eV above r²SCAN+rVV10's, whose gap is 0.04 eV with the supercell's settings. Since its bands meet or nearly do, r²SCAN+rVV10's edges needn't be the same states as HSE06's, so whatever rests on them is rough. Spin–orbit coupling is left out, and may narrow that gap by up to a few tenths of an eV. Unless it is said below, a deep level stays put while those edges move, so its depth changes by that edge's shift.", "The defect is neutral at every Fermi level, with no level in the gap. No negative state was found to be stable in the gap (though the crossing (0/−1) lies only 0.48 eV inside the conduction band).", "At a charge of 0, it has 2 Cu at 2.30 Å, 1 Sn at 2.49 Å and 1 Cd at 2.58 Å, where Te had 2 Cu at 2.57 Å, 1 Sn at 2.73 Å and 1 Cd at 2.80 Å.", "These energies put the crystal 58 meV per atom above its competing phases of other formulas, so it is taken as level with them, which narrows the chemical potentials' range or fixes them.", "No growth is in equilibrium with so unstable a crystal. Its own atoms' chemical potentials are on average 0.06 eV higher than those that are used, and one element's may be many times that, which would shift the formation energies, but not the levels. When neutral it costs about nothing, so it mixes freely with the host."]}, "run_times": {"this_property": ["Our DFT code, r²SCAN single point, 2 runs (8 atoms): 5 s (4×4×4 k-mesh) and 51 s (432 k-points) on 4 vCPUs.", "Our DFT code, r²SCAN single point with band energies, 4 runs (8 atoms): from 8 s (5×5×5 k-mesh, bands at 4 k-points) to 50 s (245 k-points, bands at 183 k-points) on 4 vCPUs, summing to 96 s.", "Our DFT code, HSE06 single point with band energies, 2 runs (8 atoms, 75 k-points): 56 s (bands at 4 k-points) and 86 s (bands at 2 k-points) on 16 vCPUs.", "Our DFT code, HSE06 single point (8 atoms, 75 k-points): 65 s on 16 vCPUs (Intel Xeon).", "Our DFT code, r²SCAN DFPT permittivity and Born charges with their ground state (8 atoms, 45 k-points): 9.7 min on 4 vCPUs (Intel Xeon Platinum 8488C).", "Our DFT code, r²SCAN DFPT Γ-point phonons with their ground state (8 atoms, 45 k-points): 7.8 min on 16 vCPUs (AMD EPYC).", "pydefect, finite-size charge corrections, 15 runs: 2 to 4 s each on 4 vCPUs (Intel Xeon), summing to 39 s.", "Its runs, timed or not, include those on the perfect crystal, and any on an element, but not those behind its hull of competing phases."]}}